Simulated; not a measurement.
{"formula": "LaCu7O12", "space_group": "Im-3", "property": "magnetic ground state among collinear orders", "method": {"name": "r²SCAN", "program": "dft", "known_error": "On insulators without a U in our tests, it told rightly whether a magnet has a net moment or is an antiferromagnet in 124 of 135, missed measured ordered moments by 0.4 μB on average, and gave an order to 9 of 22 that really have none."}, "notes": ["The moments are spins alone, and a site's is that within a sphere whose radius is about 0.4 of its atom's shortest bond.", "A label such as Cu2 counts that element's sites, in the structure's order."], "caution": "Some of these results are doubtful; see the notes after them.", "values": {"magnetic_order": "antiferromagnetic", "kind_of_order_is_decided_in_this_method": true, "net_moment_μB_per_formula_unit": 0.0, "site_moments_μB": {"Cu2": [0.75, -0.75]}, "list_of_orders": [{"order": "the ground state's order (spins opposed in all of the Cu2–Cu2 pairs at 3.64 Å)", "energy_meV_per_magnetic_atom": -92}, {"order": "spins opposed in 2/3 of the Cu2–Cu2 pairs at 3.64 Å", "energy_meV_per_magnetic_atom": -29}, {"order": "spins opposed in half of the Cu2–Cu2 pairs at 3.64 Å (0.3 to 0.7 μB on Cu)", "energy_meV_per_magnetic_atom": -18.1}, {"order": "no moments", "energy_meV_per_magnetic_atom": 0}]}, "structure": {"cell": {"a": 7.291}, "sites": [["La", "2a", 0, 0, 0], ["Cu", "6b", 0, 0.5, 0.5], ["Cu", "8c", 0.25, 0.25, 0.25], ["O", "24g", 0, 0.1723, 0.3132]], "relaxed_in": "r²SCAN", "starting_structure": "a calculated one from the Alexandria database"}, "ground_state": {"method": "r²SCAN", "program": "dft", "energy_above_hull_meV_per_atom": 4}, "notes_on_the_results": {"notes": ["By their coarse meshes of k-points, the list's energies can be several meV off.", "Spins are opposed in all of the Cu2–Cu2 pairs at 3.65 Å and in none at 5.16 Å. The spins form alternating (111) layers, 2.1 Å apart.", "This is the lowest state found from eight collinear starts. The list's distances and energies, per magnetic atom, are from rougher runs with fewer k-points, on the structure relaxed from parallel spins. With the two compared states relaxed and with the full k-points, this state lies 95 meV per magnetic atom below the state without moments. In the list, the states at −29, −18.1 and 0 are metals. The atoms that count as magnetic here are 4/7 of the Cu.", "Without a U, the gap in r²SCAN of a compound with moments on an open d shell can be several times too narrow."]}}